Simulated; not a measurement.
{"formula": "Ge2TeS", "space_group": "P2_1/m", "property": "Raman spectrum", "method": {"name": "harmonic modes at Γ, from force constants, Born charges and Raman tensors by perturbation theory in r²SCAN, with Placzek's formula for a powder's areas at 532 nm and 300 K, off resonance", "program": "The DFT code, with our own scripts for the modes, their symmetries and their areas", "known_error": "In our tests on 40 insulators, half of 110 measured Raman lines were met within 1.4%, and nine in ten within 7%; the line of largest area was the one that is measured strongest in 8 of 10 crystals (whose spectra we took from memory), and no efficiency was set against a measured one."}, "notes": ["Strongest means of largest area. Widths aren't calculated, and a narrow line may stand taller.", "Only a few kinds of bond are examined in naming a mode's motion, so it may also stretch others.", "The values leave out spin–orbit coupling."], "caution": "Some of these results are doubtful; see the notes after them.", "structure": {"cell": {"a": 5.981, "b": 4.016, "c": 8.498, "beta": 98.33}, "sites": [["Ge", "2e", 0.226, 0.25, 0.4589], ["Ge", "2e", 0.2253, 0.25, 0.9159], ["Te", "2e", 0.7213, 0.25, 0.8564], ["S", "2e", 0.8316, 0.25, 0.3676]], "relaxed_in": "r²SCAN", "starting_structure": "a calculated one from the Alexandria database"}, "values": {"lines_allowed_by_symmetry": 12, "strongest_line_cm-1": 70, "strongest_line_percent_of_area": 55, "strongest_line_efficiency_1e-9_per_cm_per_sr": 930000, "total_efficiency_1e-9_per_cm_per_sr": 1700000, "lines": [{"frequency_cm-1": 53, "symmetry": "Ag", "area_percent_of_strongest": 8, "kinetic_energy_and_motion": "Ge 70%, S 16%"}, {"frequency_cm-1": 59, "symmetry": "Bg", "area_percent_of_strongest": "<1", "kinetic_energy_and_motion": "Te 60%, Ge 40%"}, {"frequency_cm-1": 70, "symmetry": "Ag", "area_percent_of_strongest": 100, "kinetic_energy_and_motion": "Te 76%, Ge 23%"}, {"frequency_cm-1": 73, "symmetry": "Bg", "area_percent_of_strongest": 24, "kinetic_energy_and_motion": "Ge 96%"}, {"frequency_cm-1": 80, "symmetry": "Ag", "area_percent_of_strongest": 21, "kinetic_energy_and_motion": "Te 64%, Ge 33%"}, {"frequency_cm-1": 83, "symmetry": "Ag", "area_percent_of_strongest": 7, "kinetic_energy_and_motion": "Ge 87%"}, {"frequency_cm-1": 135, "symmetry": "Ag", "area_percent_of_strongest": "<1", "kinetic_energy_and_motion": "Ge 77%"}, {"frequency_cm-1": 136, "symmetry": "Bg", "area_percent_of_strongest": 5, "kinetic_energy_and_motion": "Ge 62%, Te 33%"}, {"frequency_cm-1": 163, "symmetry": "Ag", "area_percent_of_strongest": 8, "kinetic_energy_and_motion": "Ge 62%, Te 23%"}, {"frequency_cm-1": 190, "symmetry": "Bg", "area_percent_of_strongest": 3, "kinetic_energy_and_motion": "S 95%; stretches Ge–S"}, {"frequency_cm-1": 213, "symmetry": "Ag", "area_percent_of_strongest": 2, "kinetic_energy_and_motion": "S 70%, Ge 26%; stretches Ge–S"}, {"frequency_cm-1": 290, "symmetry": "Ag", "area_percent_of_strongest": 3, "kinetic_energy_and_motion": "S 78%, Ge 22%; stretches Ge–S"}], "optical_modes_by_where_symmetry_allows_them": {"Raman": "8Ag + 4Bg", "infrared": "3Au + 6Bu"}, "mean_electronic_permittivity": 23.54}, "ground_state": {"method": "r²SCAN", "program": "dft", "energy_above_hull_meV_per_atom": 106, "magnetic_order": "none"}, "notes_on_the_results": {"notes": ["In the vibration at 70 cm⁻¹, with the largest move of an atom taken as 0.1 Å, the first-order changes of length include −0.12 to +0.15 Å for Ge–Te (2.77 to 3.08 Å long, and changing most at 3.08).", "For the three strongest lines, the sites with at least 15% of the kinetic energy are: Te (76%) and Ge2 (18%) in the Ag line at 70 cm⁻¹; Ge1 (95%) in the Bg line at 73 cm⁻¹; Te (64%) and Ge2 (22%) in the Ag line at 80 cm⁻¹. An element's sites are numbered in the structure's order.", "With a least direct gap of only 0.86 eV in r²SCAN, the Raman strengths are rough, and in our test a gap of 1.2 eV gave ZnO the wrong strongest line. They grow fast as a gap narrows, so any error in the gap shows in them, and a laser of 2.33 eV that is near the real gap, or above it, gives other strengths, by resonance.", "The lowest frequency is too near zero to tell whether the crystal would distort, since for such a vibration a real one under 20 cm⁻¹ can't be told from an imaginary one.", "The polar mode at 9 cm⁻¹ is so soft that a small error in the forces would move it far.", "In its harmonic spectrum, by frozen waves, a mode at Γ or on the zone's boundary is too soft, beside the calculation's noise, to be sure of its frequency or that it's real.", "The remaining notes are on the crystal's structure and ground state.", "Without spin–orbit coupling, a narrow gap in r²SCAN of a compound of Sb, Te, Hg or Tl can be too wide as well as too narrow."]}, "run_times": {"this_property": ["r²SCAN DFPT Γ-point phonons, permittivity and Born charges with their ground state (8 atoms, 120 k-points, 500-point k-mesh for the density and further k-points of its own for the field's response): 13 min on 4 vCPUs (AMD EPYC 9R14).", "r²SCAN DFPT Γ-point phonons with their ground state (8 atoms, 420 k-points): 5 s on one H100 GPU.", "r²SCAN DFPT Raman tensors and χ⁽²⁾ with their ground state (8 atoms, 72 k-points, 648-point k-mesh for the density and further k-points of its own for the field's response): 31 min on 16 vCPUs (AMD EPYC).", "Together these used 9.0 vCPU-hours and 5 s of an H100."]}}